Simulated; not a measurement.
{"series": "The cleavage of B2 CuZn", "what_changes": "the plane", "about": "These values are gathered from the members' own records, and the series may have further members that aren't given here. A pair of members is compared in the methods that have both. The methods disagree on it if two put it in opposite orders, each by more than any stated margin, and it's otherwise too close to tell if one is within that margin. Signs are counted likewise. A percentage is null where the mean size is within the margin. Agreement between methods doesn't show that they're right.", "quantities": [{"quantity": "the lowest relaxed work of separation, in J/m²", "methods_and_checks": ["The work of separation is the energy to part the crystal at a cut, per unit area, and so is the sum of the two new faces' energies. The rigid one moves the two sides apart with no atom relaxed, and the traction is its slope with the opening. r²SCAN relaxed a member in VASP 6.6.1 (a patched build), and any other functional is a single point on its structures, strained to its own lattice but for HSE06 and r²SCAN+rVV10. The main method missed its check against published measurements, most of them taken from abstracts or at second hand: Griffith's toughness was off by 64% (1.3 MPa√m) at the median of 12 measured planes of metallic crystals, and too low in 9, as plastic flow adds to the real one, and the order was right in 60% of the pairs whose measurements differ by over 30%. The plane of lowest toughness was one that is seen to cleave most readily in 36 of 47 crystals."], "members": [{"member": "(1 0 0)", "r2SCAN": 3.21, "PBEsol": 3.34, "RPBE": 2.3, "r2SCAN+rVV10": 3.74}, {"member": "(1 1 0)", "r2SCAN": 2.67, "PBEsol": 2.76, "RPBE": 1.85, "r2SCAN+rVV10": 3.21}, {"member": "(1 1 1)", "note": "The wider slab's relaxation reaches its held middle, whose bonds changed by up to 6.0% and whose forces reach 0.3 eV/Å. So a thicker slab may give a lower work.", "r2SCAN": 3.08, "PBEsol": 3.18, "RPBE": 2.13, "r2SCAN+rVV10": 3.64}], "agreement": {"margin": 0.03, "all methods": {"on_each_member's_sign": {"agree": 3, "disagree": 0}, "on_each_pair's_order": {"agree": 3, "disagree": 0}}, "PBEsol against r2SCAN": {"on_each_member's_sign": {"agree": 3, "disagree": 0}, "on_each_pair's_order": {"agree": 3, "disagree": 0}, "mean_difference": 0.107, "mean_absolute_difference_as_percent_of_the_mean_size": 3.6, "mean_absolute_difference_in_changes_between_members_as_percent_of_their_mean_size": 7.4}, "RPBE against r2SCAN": {"on_each_member's_sign": {"agree": 3, "disagree": 0}, "on_each_pair's_order": {"agree": 3, "disagree": 0}, "mean_difference": -0.893, "mean_absolute_difference_as_percent_of_the_mean_size": 29.9, "mean_absolute_difference_in_changes_between_members_as_percent_of_their_mean_size": 24.1}, "r2SCAN+rVV10 against r2SCAN": {"on_each_member's_sign": {"agree": 3, "disagree": 0}, "on_each_pair's_order": {"agree": 3, "disagree": 0}, "mean_difference": 0.543, "mean_absolute_difference_as_percent_of_the_mean_size": 18.2, "mean_absolute_difference_in_changes_between_members_as_percent_of_their_mean_size": 5.6}}}, {"quantity": "the rigid work of separation, in J/m²", "methods_and_checks": ["The work of separation is the energy to part the crystal at a cut, per unit area, and so is the sum of the two new faces' energies. The rigid one moves the two sides apart with no atom relaxed, and the traction is its slope with the opening. r²SCAN relaxed a member in VASP 6.6.1 (a patched build), and any other functional is a single point on its structures, strained to its own lattice but for HSE06 and r²SCAN+rVV10. The main method missed its check against published measurements, most of them taken from abstracts or at second hand: Griffith's toughness was off by 64% (1.3 MPa√m) at the median of 12 measured planes of metallic crystals, and too low in 9, as plastic flow adds to the real one, and the order was right in 60% of the pairs whose measurements differ by over 30%. The plane of lowest toughness was one that is seen to cleave most readily in 36 of 47 crystals."], "members": [{"member": "(1 0 0)", "r2SCAN": 3.29, "PBEsol": 3.41, "RPBE": 2.35, "r2SCAN+rVV10": 3.83}, {"member": "(1 1 0)", "r2SCAN": 2.72, "PBEsol": 2.82, "RPBE": 1.895, "r2SCAN+rVV10": 3.25}, {"member": "(1 1 1)", "note": "The wider slab's relaxation reaches its held middle, whose bonds changed by up to 6.0% and whose forces reach 0.3 eV/Å. So a thicker slab may give a lower work.", "r2SCAN": 3.6, "PBEsol": 3.71, "RPBE": 2.56, "r2SCAN+rVV10": 4.15}], "agreement": {"margin": 0.03, "all methods": {"on_each_member's_sign": {"agree": 3, "disagree": 0}, "on_each_pair's_order": {"agree": 3, "disagree": 0}}, "PBEsol against r2SCAN": {"on_each_member's_sign": {"agree": 3, "disagree": 0}, "on_each_pair's_order": {"agree": 3, "disagree": 0}, "mean_difference": 0.11, "mean_absolute_difference_as_percent_of_the_mean_size": 3.4, "mean_absolute_difference_in_changes_between_members_as_percent_of_their_mean_size": 2.3}, "RPBE against r2SCAN": {"on_each_member's_sign": {"agree": 3, "disagree": 0}, "on_each_pair's_order": {"agree": 3, "disagree": 0}, "mean_difference": -0.935, "mean_absolute_difference_as_percent_of_the_mean_size": 29.2, "mean_absolute_difference_in_changes_between_members_as_percent_of_their_mean_size": 24.4}, "r2SCAN+rVV10 against r2SCAN": {"on_each_member's_sign": {"agree": 3, "disagree": 0}, "on_each_pair's_order": {"agree": 3, "disagree": 0}, "mean_difference": 0.54, "mean_absolute_difference_as_percent_of_the_mean_size": 16.9, "mean_absolute_difference_in_changes_between_members_as_percent_of_their_mean_size": 2.3}}}, {"quantity": "the peak of the rigid traction, in GPa", "methods_and_checks": ["The work of separation is the energy to part the crystal at a cut, per unit area, and so is the sum of the two new faces' energies. The rigid one moves the two sides apart with no atom relaxed, and the traction is its slope with the opening. r²SCAN relaxed a member in VASP 6.6.1 (a patched build), and any other functional is a single point on its structures, strained to its own lattice but for HSE06 and r²SCAN+rVV10. The main method missed its check against published measurements, most of them taken from abstracts or at second hand: Griffith's toughness was off by 64% (1.3 MPa√m) at the median of 12 measured planes of metallic crystals, and too low in 9, as plastic flow adds to the real one, and the order was right in 60% of the pairs whose measurements differ by over 30%. The plane of lowest toughness was one that is seen to cleave most readily in 36 of 47 crystals."], "members": [{"member": "(1 0 0)", "r2SCAN": 18.7, "PBEsol": 19.4, "RPBE": 14.0, "r2SCAN+rVV10": 20.1}, {"member": "(1 1 0)", "r2SCAN": 19.3, "PBEsol": 19.8, "RPBE": 14.5, "r2SCAN+rVV10": 20.9}, {"member": "(1 1 1)", "note": "The wider slab's relaxation reaches its held middle, whose bonds changed by up to 6.0% and whose forces reach 0.3 eV/Å. So a thicker slab may give a lower work.", "r2SCAN": 19.5, "PBEsol": 19.9, "RPBE": 14.5, "r2SCAN+rVV10": 21.0}], "agreement": {"margin": 0.3, "all methods": {"on_each_member's_sign": {"agree": 3, "disagree": 0}, "on_each_pair's_order": {"agree": 2, "disagree": 0, "too_close_to_tell": 1}}, "PBEsol against r2SCAN": {"on_each_member's_sign": {"agree": 3, "disagree": 0}, "on_each_pair's_order": {"agree": 2, "disagree": 0, "too_close_to_tell": 1}, "mean_difference": 0.533, "mean_absolute_difference_as_percent_of_the_mean_size": 2.8, "mean_absolute_difference_in_changes_between_members_as_percent_of_their_mean_size": 37.5}, "RPBE against r2SCAN": {"on_each_member's_sign": {"agree": 3, "disagree": 0}, "on_each_pair's_order": {"agree": 2, "disagree": 0, "too_close_to_tell": 1}, "mean_difference": -4.83, "mean_absolute_difference_as_percent_of_the_mean_size": 25.2, "mean_absolute_difference_in_changes_between_members_as_percent_of_their_mean_size": 37.5}, "r2SCAN+rVV10 against r2SCAN": {"on_each_member's_sign": {"agree": 3, "disagree": 0}, "on_each_pair's_order": {"agree": 2, "disagree": 0, "too_close_to_tell": 1}, "mean_difference": 1.5, "mean_absolute_difference_as_percent_of_the_mean_size": 7.8, "mean_absolute_difference_in_changes_between_members_as_percent_of_their_mean_size": 25.0}}}, {"quantity": "Griffith's toughness at its least, in MPa√m", "methods_and_checks": ["The work of separation is the energy to part the crystal at a cut, per unit area, and so is the sum of the two new faces' energies. The rigid one moves the two sides apart with no atom relaxed, and the traction is its slope with the opening. r²SCAN relaxed a member in VASP 6.6.1 (a patched build), and any other functional is a single point on its structures, strained to its own lattice but for HSE06 and r²SCAN+rVV10. The main method missed its check against published measurements, most of them taken from abstracts or at second hand: Griffith's toughness was off by 64% (1.3 MPa√m) at the median of 12 measured planes of metallic crystals, and too low in 9, as plastic flow adds to the real one, and the order was right in 60% of the pairs whose measurements differ by over 30%. The plane of lowest toughness was one that is seen to cleave most readily in 36 of 47 crystals."], "members": [{"member": "(1 0 0)", "r2SCAN": 0.53}, {"member": "(1 1 0)", "r2SCAN": 0.482}, {"member": "(1 1 1)", "note": "The wider slab's relaxation reaches its held middle, whose bonds changed by up to 6.0% and whose forces reach 0.3 eV/Å. So a thicker slab may give a lower work.", "r2SCAN": 0.59}]}]}